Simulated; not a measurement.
{"formula": "Ca5Al2Si2N8", "space_group": "Pbcn", "property": "effective masses", "method": {"name": "r²SCAN without spin–orbit coupling or phonons, as the bare bands' conductivity masses, averaged over each edge's carriers at 300 K", "program": "The DFT code and BoltzTraP2 26.3.1", "known_error": "In our tests against HSE06 with spin–orbit coupling, r²SCAN's mean masses were 8% off for the electrons of 12 semiconductors and 13% off for the holes of nine, which were mostly too light."}, "notes": ["A carrier's mass is the harmonic mean over directions.", "The distance to the next band is the least at one k-point, among the states within 0.1 eV of the edge.", "The remaining notes are on the crystal's structure and ground state.", "The gap in r²SCAN is typically 20 to 30% too narrow, by our tests."], "structure": {"cell": {"a": 9.225, "b": 6.141, "c": 15.448}, "sites": [["Ca", "4c", 0, 0.1384, 0.25], ["Ca", "8d", 0.141, 0.1259, 0.5748], ["Ca", "8d", 0.1976, 0.1698, 0.8964], ["Al", "8d", 0.1451, 0.411, 0.737], ["Si", "8d", 0.0065, 0.4064, 0.4294], ["N", "8d", 0.0188, 0.4275, 0.8385], ["N", "8d", 0.0466, 0.1409, 0.4097], ["N", "8d", 0.1409, 0.4858, 0.0052], ["N", "8d", 0.2242, 0.1362, 0.7328]], "relaxed_in": "r²SCAN", "starting_structure": "a calculated one from the Materials Project"}, "values": {"electron_mass_mₑ": 1.3, "electron_masses_by_direction_mₑ": {"along b": 0.93, "along a": 1.5, "along c": 1.9}, "electron_density_of_states_mass_mₑ": 1.3, "effective_density_of_conduction_states_at_300_K_per_cm3": 3.9e+19, "conduction_bottom_at": "Γ", "distance_to_the_next_conduction_band_eV": 0.0, "hole_mass_mₑ": 1.5, "hole_masses_by_direction_mₑ": {"along b": 0.74, "along a": 1.9, "along c": 7.6}, "hole_density_of_states_mass_mₑ": 2.2, "effective_density_of_valence_states_at_300_K_per_cm3": 8.4e+19, "valence_top_at": "Γ", "distance_to_the_next_valence_band_eV": 0.0}, "ground_state": {"method": "r²SCAN", "program": "dft", "energy_above_hull_meV_per_atom": 0, "magnetic_order": "none"}, "run_times": {"this_property": ["r²SCAN single point with band energies, 6 runs (68 atoms, 12 k-points): from 34 s (bands at 18 k-points) to 4.9 min (bands at 194 k-points) on 16 vCPUs (AMD EPYC), summing to 14 min.", "BoltzTraP2, band interpolation and Boltzmann transport (68 atoms, 14 bands, 342 irreducible k-points): 8 s on 4 vCPUs (AMD EPYC).", "Together these used 3.7 vCPU-hours."]}}